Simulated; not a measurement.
{"material": "VB₂ on 3C-SiC(110)", "family": "contacts to silicon carbide", "design": {"semiconductor": "3C-SiC", "face": "(110)", "contact": "VB2"}, "name": "VB₂ on 3C-SiC(110)", "semiconductor": "3C-SiC", "semiconductor_face": "(110)", "contact": "VB2", "contact_structure": "relaxed from COD 2107290", "contact_space_group": "P6/mmm", "spin": "none, so any magnetic order is left out", "terminating_element": null, "segregated_element": null, "method": "Periodic cells of alternating semiconductor and contact, each with two interfaces and its own orientation of the contact, which takes the strain. The learned potential PET-MAD chose each cell's endings and arrangement. Our DFT code then relaxed all but the semiconductor's middle in r²SCAN (PAW, 480 eV). A barrier joins r²SCAN's Fermi level to the bulk's HSE06 band edges through the electrostatic potential in that middle, with spin–orbit coupling in the valence edge. It and the interface energy are means of the cell's two interfaces. The interface energy is against the bulk semiconductor and the strained contact, whose strain energy is the learned potential's, at the chemical potentials given, and against the pure element for any added atoms. A relaxation has settled once its forces are under 0.12 eV/Å and the next step promises under 0.03 eV, or once they are under 0.35 eV/Å and two steps have gained under 0.03 eV.", "check_against_measurements": {"summary": "This method failed its comparison with measurements on such contacts. Against 8 published barriers of cleanly laid or reacted contacts on bare 6H-SiC, it was 0.39 eV off (root mean square), and 0.18 eV too high on average. Seven more, on oxygen-covered 3C-SiC, were 0.71 eV too low. Over all 15, the difference between two contacts was 0.51 eV off, which is worse than the 0.41 eV of predicting none, and had the right sign in only 12 of 23 pairs that differ by 0.2 eV or more. Most compounds, and interface energies, are unchecked. The calculated gaps are 0.11 to 0.14 eV under the measured ones in Hara's thesis (Kyoto University). So these values are this method's, and aren't known to be a real contact's.", "properties": {}}, "notes": ["every interface is clean and at 0 K; the search lets the outer 3 to 4 Å of each crystal mix, which for a reactive metal can take up most or all of the contact, as that may be only 11 Å thick", "the search is short and can miss the lowest arrangement, and the barriers have no image lowering or band bending", "the k-mesh is shifted to leave out the zone's centre, so states at a band's very edge aren't sampled; a negative barrier means that the Fermi level lies in the band, and its size is rough", "VASP supplied the band edges' small steps from the k-mesh to the true extrema, and the spin–orbit shift"], "electron_barrier_eV": 0.63, "hole_barrier_eV": 1.59, "hse06_band_gap_eV": 2.22, "interface_energy_J_per_m2": 2.65, "values_are": "means over the cells", "cells_without_a_result": 0, "barrier_standard_error_eV": 0.19, "barrier_standard_error_is": "from the 0.27 eV by which such a contact's cells usually scatter", "chemical_potentials_against_the_elements_eV": {"Si": -0.36, "C": -0.36, "V": -1.16, "B": -0.58}, "cells": [{"contact_face": "(10-10)", "contact_strains_percent": [2.2, -2.8], "area_angstrom2": 53.6, "formula": "C48B60Si48V36", "electron_barrier_eV": 0.58, "hole_barrier_eV": 1.64, "interface_energy_J_per_m2": 2.63, "k_mesh": [4, 4, 1], "largest_force_eV_per_angstrom": 0.103, "relaxation_settled": true, "thickest_mixed_layer_angstrom": 0.0, "contact_atoms": 96, "contact_atoms_over_3.6_angstrom_from_the_semiconductors": 68, "structure_from_the_learned_potential": {"lattice_angstrom": [[6.157, 0.0, 0.0], [0.0, 8.707, 0.0], [1.543, -3.629, 33.302]], "species": ["V", "V", "V", "V", "V", "V", "B", "B", "B", "B", "B", "B", "B", "B", "B", "B", "B", "B", "V", "V", "V", "V", "V", "V", "C", "C", "Si", "Si", "C", "C", "Si", "Si", "Si", "Si", "C", "C", "C", "Si", "Si", "C", "Si", "C", "Si", "C", "Si", "C", "Si", "C", "Si", "C", "Si", "C", "Si", "C", "Si", "C", "Si", "C", "Si", "C", "Si", "C", "Si", "C", "Si", "C", "Si", "C", "Si", "C", "Si", "C", "Si", "C", "Si", "C", "Si", "C", "Si", "C", "Si", "C", "Si", "C", "Si", "C", "Si", "C", "Si", "C", "Si", "C", "Si", "C", "Si", "C", "Si", "C", "Si", "C", "Si", "C", "Si", "C", "Si", "C", "C", "Si", "C", "C", "Si", "Si", "Si", "Si", "C", "C", "Si", "Si", "C", "C", "V", "V", "V", "V", "V", "V", "B", "B", "B", "B", "B", "B", "B", "B", "B", "B", "B", "B", "V", "V", "V", "V", "V", "V", "B", "B", "B", "B", "B", "B", "B", "B", "B", "B", "B", "B", "V", "V", "V", "V", "V", "V", "B", "B", "B", "B", "B", "B", "B", "B", "B", "B", "B", "B", "V", "V", "V", "V", "V", "V", "B", "B", "B", "B", "B", "B", "B", "B", "B", "B", "B", "B"], "cartesian_positions_angstrom": [[3.078, 0.436, -12.802], [0.0, 0.436, -12.802], [0.001, 3.351, -12.79], [3.08, 3.351, -12.79], [0.0, 6.251, -12.768], [3.079, 6.251, -12.768], [1.539, 1.883, -11.918], [4.618, 1.883, -11.918], [1.54, 7.684, -11.894], [4.618, 7.684, -11.894], [1.54, 4.819, -11.862], [4.619, 4.819, -11.862], [4.619, 3.34, -11.062], [1.54, 3.34, -11.062], [1.541, 0.446, -10.987], [4.62, 0.446, -10.987], [4.619, 6.238, -10.877], [1.54, 6.238, -10.877], [3.078, 1.96, -10.344], [-0.0, 1.96, -10.344], [0.0, 7.725, -10.344], [3.079, 7.725, -10.344], [0.002, 4.679, -10.261], [3.08, 4.679, -10.261], [3.08, 3.302, -8.528], [0.001, 3.302, -8.528], [4.616, 6.526, -8.494], [1.538, 6.526, -8.493], [-0.001, 7.602, -8.394], [3.077, 7.602, -8.394], [4.619, 2.241, -8.383], [1.541, 2.241, -8.383], [3.078, 4.342, -6.977], [-0.0, 4.342, -6.977], [4.617, 5.415, -6.944], [1.538, 5.416, -6.944], [4.618, 1.082, -6.908], [-0.0, -0.002, -6.92], [3.079, -0.001, -6.92], [1.539, 1.081, -6.909], [4.618, 6.526, -5.393], [3.078, 3.272, -5.404], [4.618, 2.185, -5.378], [3.079, 7.616, -5.381], [1.54, 6.526, -5.392], [6.158, 3.271, -5.403], [1.54, 2.184, -5.379], [6.157, 7.615, -5.38], [0.0, 0.0, -3.848], [4.618, 5.442, -3.848], [0.0, 4.354, -3.848], [4.618, 1.088, -3.848], [3.079, 0.0, -3.848], [1.539, 5.442, -3.848], [3.079, 4.354, -3.848], [1.539, 1.088, -3.848], [1.539, 2.177, -2.309], [0.0, 7.619, -2.309], [1.539, 6.531, -2.309], [0.0, 3.265, -2.309], [4.618, 2.177, -2.309], [3.079, 7.619, -2.309], [4.618, 6.531, -2.309], [3.079, 3.265, -2.309], [3.079, 4.354, -0.77], [1.539, 1.088, -0.77], [3.079, 0.0, -0.77], [1.539, 5.442, -0.77], [6.157, 4.354, -0.77], [4.618, 1.088, -0.77], [6.157, 0.0, -0.77], [4.618, 5.442, -0.77], [4.618, 6.531, 0.77], [3.079, 3.265, 0.77], [4.618, 2.177, 0.77], [3.079, 7.619, 0.77], [1.539, 6.531, 0.77], [0.0, 3.265, 0.77], [1.539, 2.177, 0.77], [0.0, 7.619, 0.77], [0.0, 0.0, 2.309], [4.618, 5.442, 2.309], [0.0, 4.354, 2.309], [4.618, 1.088, 2.309], [3.079, 0.0, 2.309], [1.539, 5.442, 2.309], [3.079, 4.354, 2.309], [1.539, 1.088, 2.309], [1.539, 2.177, 3.848], [0.0, 7.619, 3.848], [1.539, 6.531, 3.848], [0.0, 3.265, 3.848], [4.618, 2.177, 3.848], [3.079, 7.619, 3.848], [4.618, 6.531, 3.848], [3.079, 3.265, 3.848], [3.079, 4.349, 5.392], [1.54, 1.093, 5.402], [3.079, 0.007, 5.378], [1.539, 5.438, 5.38], [0.0, 4.349, 5.393], [4.617, 1.094, 5.403], [0.0, 0.008, 5.378], [4.618, 5.438, 5.38], [4.619, 6.529, 6.92], [0.001, 7.611, 6.906], [3.079, 7.61, 6.907], [1.54, 6.528, 6.92], [3.078, 3.237, 6.942], [6.157, 3.237, 6.943], [1.539, 2.164, 6.976], [4.618, 2.164, 6.976], [3.081, 0.06, 8.381], [0.003, 0.06, 8.381], [4.618, 5.421, 8.391], [1.54, 5.421, 8.391], [0.001, 4.347, 8.491], [3.079, 4.347, 8.491], [4.62, 1.121, 8.527], [1.542, 1.121, 8.527], [1.544, 2.499, 10.261], [4.622, 2.499, 10.261], [4.621, 5.551, 10.34], [1.542, 5.551, 10.34], [1.542, 8.491, 10.343], [4.621, 8.491, 10.343], [0.004, 4.06, 10.873], [3.083, 4.06, 10.873], [0.004, 6.977, 10.986], [3.083, 6.977, 10.986], [0.003, 1.162, 11.061], [3.081, 1.162, 11.061], [3.082, 2.642, 11.859], [0.004, 2.642, 11.859], [0.004, 5.507, 11.891], [3.082, 5.507, 11.891], [3.082, 8.413, 11.918], [0.003, 8.413, 11.918], [1.543, 4.073, 12.764], [4.622, 4.073, 12.764], [1.543, 1.173, 12.788], [4.622, 1.173, 12.788], [1.543, 6.966, 12.8], [4.621, 6.966, 12.8], [0.004, 8.424, 13.643], [3.082, 8.424, 13.643], [0.004, 2.628, 13.612], [3.082, 2.628, 13.612], [0.004, 5.518, 13.625], [3.082, 5.518, 13.625], [0.004, 1.176, 14.498], [3.082, 1.176, 14.498], [0.004, 4.069, 14.492], [3.082, 4.069, 14.492], [0.004, 6.97, 14.503], [3.082, 6.97, 14.503], [4.622, 2.622, 15.357], [1.543, 2.622, 15.357], [4.622, 5.519, 15.356], [1.543, 5.519, 15.356], [4.622, 8.426, 15.366], [1.543, 8.426, 15.366], [0.004, 1.172, 16.216], [3.083, 1.172, 16.216], [0.004, 4.069, 16.213], [3.082, 4.069, 16.213], [0.004, 6.973, 16.218], [3.083, 6.973, 16.218], [0.004, 2.621, 17.085], [3.083, 2.621, 17.085], [0.004, 5.519, 17.08], [3.083, 5.519, 17.08], [0.004, 8.428, 17.084], [3.083, 8.428, 17.084], [4.622, 4.068, 17.941], [1.543, 4.068, 17.941], [4.622, 6.974, 17.934], [1.543, 6.974, 17.934], [4.622, 1.171, 17.941], [1.544, 1.171, 17.941], [0.004, 2.618, 18.806], [3.083, 2.618, 18.806], [0.004, 5.519, 18.796], [3.083, 5.519, 18.796], [0.004, 8.432, 18.802], [3.083, 8.432, 18.802], [0.004, 4.066, 19.674], [3.083, 4.066, 19.674], [0.004, 6.972, 19.657], [3.083, 6.972, 19.657], [0.004, 1.176, 19.686], [3.083, 1.176, 19.686]]}, "structure_relaxed_in_r2scan": {"lattice_angstrom": [[6.157, 0.0, 0.0], [0.0, 8.707, 0.0], [1.542, -3.65, 33.337]], "species": ["V", "V", "V", "V", "V", "V", "B", "B", "B", "B", "B", "B", "B", "B", "B", "B", "B", "B", "V", "V", "V", "V", "V", "V", "C", "C", "Si", "Si", "C", "C", "Si", "Si", "Si", "Si", "C", "C", "C", "Si", "Si", "C", "Si", "C", "Si", "C", "Si", "C", "Si", "C", "Si", "C", "Si", "C", "Si", "C", "Si", "C", "Si", "C", "Si", "C", "Si", "C", "Si", "C", "Si", "C", "Si", "C", "Si", "C", "Si", "C", "Si", "C", "Si", "C", "Si", "C", "Si", "C", "Si", "C", "Si", "C", "Si", "C", "Si", "C", "Si", "C", "Si", "C", "Si", "C", "Si", "C", "Si", "C", "Si", "C", "Si", "C", "Si", "C", "Si", "C", "C", "Si", "C", "C", "Si", "Si", "Si", "Si", "C", "C", "Si", "Si", "C", "C", "V", "V", "V", "V", "V", "V", "B", "B", "B", "B", "B", "B", "B", "B", "B", "B", "B", "B", "V", "V", "V", "V", "V", "V", "B", "B", "B", "B", "B", "B", "B", "B", "B", "B", "B", "B", "V", "V", "V", "V", "V", "V", "B", "B", "B", "B", "B", "B", "B", "B", "B", "B", "B", "B", "V", "V", "V", "V", "V", "V", "B", "B", "B", "B", "B", "B", "B", "B", "B", "B", "B", "B"], "cartesian_positions_angstrom": [[3.079, 0.468, -12.813], [0.001, 0.468, -12.813], [0.001, 3.394, -12.78], [3.079, 3.394, -12.78], [0.001, 6.284, -12.784], [3.079, 6.284, -12.784], [1.54, 1.92, -11.928], [4.618, 1.92, -11.928], [1.54, 7.725, -11.903], [4.618, 7.725, -11.903], [1.54, 4.853, -11.873], [4.618, 4.853, -11.873], [4.618, 3.373, -11.052], [1.54, 3.373, -11.052], [1.54, 0.483, -11.005], [4.618, 0.483, -11.005], [4.619, 6.281, -10.923], [1.54, 6.281, -10.923], [3.079, 1.993, -10.344], [0.001, 1.993, -10.344], [0.001, 7.77, -10.324], [3.079, 7.77, -10.324], [0.001, 4.727, -10.284], [3.079, 4.727, -10.284], [3.079, 3.332, -8.547], [0.0, 3.332, -8.547], [4.618, 6.46, -8.487], [1.54, 6.46, -8.487], [0.001, 7.557, -8.384], [3.079, 7.557, -8.384], [4.618, 2.278, -8.38], [1.54, 2.278, -8.38], [3.079, 4.338, -6.955], [0.0, 4.337, -6.956], [4.618, 5.402, -6.913], [1.539, 5.402, -6.913], [4.618, 1.091, -6.93], [0.0, 0.003, -6.941], [3.079, 0.003, -6.941], [1.54, 1.091, -6.931], [4.618, 6.532, -5.393], [3.079, 3.258, -5.396], [4.619, 2.175, -5.38], [3.079, 7.626, -5.39], [1.54, 6.532, -5.393], [6.158, 3.259, -5.396], [1.539, 2.174, -5.38], [6.158, 7.626, -5.39], [0.0, 0.0, -3.848], [4.618, 5.442, -3.848], [0.0, 4.354, -3.848], [4.618, 1.088, -3.848], [3.079, 0.0, -3.848], [1.539, 5.442, -3.848], [3.079, 4.354, -3.848], [1.539, 1.088, -3.848], [1.539, 2.177, -2.309], [0.0, 7.619, -2.309], [1.539, 6.531, -2.309], [0.0, 3.265, -2.309], [4.618, 2.177, -2.309], [3.079, 7.619, -2.309], [4.618, 6.531, -2.309], [3.079, 3.265, -2.309], [3.079, 4.354, -0.77], [1.539, 1.088, -0.77], [3.079, 0.0, -0.77], [1.539, 5.442, -0.77], [6.157, 4.354, -0.77], [4.618, 1.088, -0.77], [6.157, 0.0, -0.77], [4.618, 5.442, -0.77], [4.618, 6.531, 0.77], [3.079, 3.265, 0.77], [4.618, 2.177, 0.77], [3.079, 7.619, 0.77], [1.539, 6.531, 0.77], [0.0, 3.265, 0.77], [1.539, 2.177, 0.77], [0.0, 7.619, 0.77], [0.0, 0.0, 2.309], [4.618, 5.442, 2.309], [0.0, 4.354, 2.309], [4.618, 1.088, 2.309], [3.079, 0.0, 2.309], [1.539, 5.442, 2.309], [3.079, 4.354, 2.309], [1.539, 1.088, 2.309], [1.539, 2.177, 3.848], [0.0, 7.619, 3.848], [1.539, 6.531, 3.848], [0.0, 3.265, 3.848], [4.618, 2.177, 3.848], [3.079, 7.619, 3.848], [4.618, 6.531, 3.848], [3.079, 3.265, 3.848], [3.08, 4.354, 5.393], [1.541, 1.082, 5.394], [3.08, -0.002, 5.378], [1.54, 5.447, 5.388], [0.001, 4.354, 5.392], [4.619, 1.081, 5.394], [0.001, -0.002, 5.378], [4.618, 5.447, 5.388], [4.62, 6.533, 6.937], [0.002, 7.62, 6.926], [3.08, 7.62, 6.926], [1.541, 6.533, 6.937], [3.08, 3.223, 6.915], [6.159, 3.224, 6.915], [1.541, 2.158, 6.955], [4.62, 2.159, 6.954], [3.081, 0.098, 8.375], [0.002, 0.098, 8.375], [4.62, 5.38, 8.379], [1.542, 5.38, 8.379], [0.002, 4.288, 8.484], [3.081, 4.288, 8.484], [4.62, 1.15, 8.543], [1.542, 1.15, 8.543], [1.542, 2.532, 10.281], [4.621, 2.532, 10.281], [4.621, 5.582, 10.32], [1.542, 5.582, 10.32], [1.542, 8.506, 10.336], [4.621, 8.506, 10.336], [0.003, 4.089, 10.909], [3.082, 4.089, 10.909], [0.003, 6.998, 11.002], [3.082, 6.998, 11.002], [0.003, 1.18, 11.047], [3.082, 1.18, 11.047], [3.082, 2.66, 11.867], [0.003, 2.66, 11.867], [0.003, 5.531, 11.897], [3.082, 5.531, 11.897], [3.082, 8.435, 11.922], [0.003, 8.435, 11.922], [1.543, 4.094, 12.774], [4.621, 4.094, 12.774], [1.543, 1.197, 12.774], [4.621, 1.197, 12.774], [1.543, 6.987, 12.812], [4.621, 6.987, 12.812], [0.004, 8.444, 13.647], [3.082, 8.444, 13.647], [0.004, 2.64, 13.62], [3.082, 2.64, 13.62], [0.004, 5.534, 13.632], [3.082, 5.535, 13.632], [0.004, 1.192, 14.509], [3.082, 1.192, 14.509], [0.004, 4.084, 14.504], [3.082, 4.084, 14.504], [0.004, 6.987, 14.513], [3.082, 6.987, 14.513], [4.622, 2.632, 15.377], [1.543, 2.632, 15.377], [4.621, 5.538, 15.368], [1.543, 5.538, 15.368], [4.621, 8.44, 15.376], [1.543, 8.44, 15.376], [0.004, 1.186, 16.226], [3.082, 1.186, 16.226], [0.004, 4.083, 16.223], [3.082, 4.083, 16.223], [0.004, 6.988, 16.226], [3.082, 6.988, 16.226], [0.004, 2.633, 17.108], [3.082, 2.633, 17.108], [0.004, 5.534, 17.102], [3.082, 5.534, 17.102], [0.004, 8.441, 17.105], [3.082, 8.441, 17.105], [4.622, 4.077, 17.966], [1.543, 4.077, 17.966], [4.622, 6.987, 17.948], [1.543, 6.987, 17.948], [4.622, 1.184, 17.956], [1.543, 1.184, 17.956], [0.004, 2.63, 18.827], [3.082, 2.63, 18.827], [0.004, 5.532, 18.816], [3.082, 5.532, 18.816], [0.004, 8.445, 18.821], [3.082, 8.445, 18.821], [0.004, 4.08, 19.698], [3.082, 4.08, 19.698], [0.004, 6.988, 19.683], [3.082, 6.988, 19.683], [0.004, 1.184, 19.711], [3.082, 1.184, 19.711]]}}, {"contact_face": "(10-10)", "contact_strains_percent": [3.1, -3.6], "area_angstrom2": 53.6, "formula": "C48B60Si48V36", "electron_barrier_eV": 0.67, "hole_barrier_eV": 1.55, "interface_energy_J_per_m2": 2.68, "k_mesh": [4, 4, 1], "largest_force_eV_per_angstrom": 0.103, "relaxation_settled": true, "thickest_mixed_layer_angstrom": 0.0, "contact_atoms": 96, "contact_atoms_over_3.6_angstrom_from_the_semiconductors": 68, "structure_from_the_learned_potential": {"lattice_angstrom": [[6.157, 0.0, 0.0], [0.0, 8.707, 0.0], [0.006, 2.17, 33.302]], "species": ["V", "V", "V", "V", "V", "V", "B", "B", "B", "B", "B", "B", "B", "B", "B", "B", "B", "B", "V", "V", "V", "V", "V", "V", "C", "C", "Si", "Si", "Si", "Si", "C", "C", "Si", "Si", "C", "C", "Si", "Si", "C", "C", "Si", "C", "Si", "C", "Si", "C", "Si", "C", "Si", "C", "Si", "C", "Si", "C", "Si", "C", "Si", "C", "Si", "C", "Si", "C", "Si", "C", "Si", "C", "Si", "C", "Si", "C", "Si", "C", "Si", "C", "Si", "C", "Si", "C", "Si", "C", "Si", "C", "Si", "C", "Si", "C", "Si", "C", "Si", "C", "Si", "C", "Si", "C", "Si", "C", "Si", "C", "Si", "C", "Si", "C", "Si", "C", "C", "C", "Si", "Si", "C", "C", "Si", "Si", "C", "C", "Si", "Si", "Si", "Si", "C", "C", "V", "V", "V", "V", "V", "V", "B", "B", "B", "B", "B", "B", "B", "B", "B", "B", "B", "B", "V", "V", "V", "V", "V", "V", "B", "B", "B", "B", "B", "B", "B", "B", "B", "B", "B", "B", "V", "V", "V", "V", "V", "V", "B", "B", "B", "B", "B", "B", "B", "B", "B", "B", "B", "B", "V", "V", "V", "V", "V", "V", "B", "B", "B", "B", "B", "B", "B", "B", "B", "B", "B", "B"], "cartesian_positions_angstrom": [[1.54, 1.896, -12.808], [4.618, 1.896, -12.808], [1.54, 7.694, -12.789], [4.618, 7.694, -12.789], [4.619, 4.806, -12.781], [1.54, 4.806, -12.781], [3.079, 3.36, -11.94], [0.001, 3.36, -11.94], [-0.0, 0.455, -11.931], [3.078, 0.455, -11.931], [3.079, 6.226, -11.873], [0.0, 6.226, -11.873], [1.54, 3.353, -11.087], [4.618, 3.353, -11.087], [1.539, 0.454, -11.023], [4.618, 0.454, -11.023], [4.619, 6.223, -10.923], [1.54, 6.223, -10.923], [0.001, 7.723, -10.342], [3.08, 7.723, -10.342], [3.079, 1.956, -10.336], [0.001, 1.956, -10.336], [3.082, 4.699, -10.268], [0.003, 4.699, -10.269], [3.08, 3.3, -8.532], [0.001, 3.301, -8.532], [4.617, 6.527, -8.49], [1.538, 6.527, -8.49], [1.541, 2.241, -8.384], [4.62, 2.241, -8.384], [-0.001, 7.605, -8.393], [3.078, 7.605, -8.393], [3.078, 4.341, -6.98], [0.0, 4.341, -6.98], [1.539, 5.415, -6.942], [4.618, 5.414, -6.943], [0.0, 0.002, -6.92], [3.078, 0.001, -6.92], [1.539, 1.084, -6.906], [4.618, 1.083, -6.906], [4.618, 6.526, -5.392], [3.079, 3.272, -5.404], [4.618, 2.184, -5.378], [3.079, 7.615, -5.38], [1.539, 6.526, -5.392], [6.157, 3.272, -5.404], [1.539, 2.185, -5.377], [6.157, 7.616, -5.38], [0.0, 0.0, -3.848], [4.618, 5.442, -3.848], [0.0, 4.354, -3.848], [4.618, 1.088, -3.848], [3.079, 0.0, -3.848], [1.539, 5.442, -3.848], [3.079, 4.354, -3.848], [1.539, 1.088, -3.848], [1.539, 2.177, -2.309], [0.0, 7.619, -2.309], [1.539, 6.531, -2.309], [0.0, 3.265, -2.309], [4.618, 2.177, -2.309], [3.079, 7.619, -2.309], [4.618, 6.531, -2.309], [3.079, 3.265, -2.309], [3.079, 4.354, -0.77], [1.539, 1.088, -0.77], [3.079, 0.0, -0.77], [1.539, 5.442, -0.77], [6.157, 4.354, -0.77], [4.618, 1.088, -0.77], [6.157, 0.0, -0.77], [4.618, 5.442, -0.77], [4.618, 6.531, 0.77], [3.079, 3.265, 0.77], [4.618, 2.177, 0.77], [3.079, 7.619, 0.77], [1.539, 6.531, 0.77], [0.0, 3.265, 0.77], [1.539, 2.177, 0.77], [0.0, 7.619, 0.77], [0.0, 0.0, 2.309], [4.618, 5.442, 2.309], [0.0, 4.354, 2.309], [4.618, 1.088, 2.309], [3.079, 0.0, 2.309], [1.539, 5.442, 2.309], [3.079, 4.354, 2.309], [1.539, 1.088, 2.309], [1.539, 2.177, 3.848], [0.0, 7.619, 3.848], [1.539, 6.531, 3.848], [0.0, 3.265, 3.848], [4.618, 2.177, 3.848], [3.079, 7.619, 3.848], [4.618, 6.531, 3.848], [3.079, 3.265, 3.848], [3.079, 4.361, 5.377], [1.54, 1.084, 5.38], [3.079, -0.006, 5.392], [1.54, 5.448, 5.404], [-0.0, 4.361, 5.377], [4.618, 1.084, 5.38], [0.0, -0.005, 5.392], [4.618, 5.449, 5.404], [0.001, 3.26, 6.904], [3.079, 3.259, 6.905], [1.54, 2.179, 6.919], [4.619, 2.179, 6.919], [0.0, 7.59, 6.944], [3.078, 7.589, 6.944], [4.618, 6.516, 6.981], [1.539, 6.515, 6.98], [1.54, 1.072, 8.39], [4.619, 1.072, 8.39], [3.081, 4.414, 8.383], [0.003, 4.414, 8.383], [3.079, -0.004, 8.488], [0.001, -0.004, 8.488], [1.541, 5.473, 8.532], [4.62, 5.473, 8.532], [1.545, 6.862, 10.268], [4.623, 6.862, 10.268], [1.543, 4.124, 10.332], [4.622, 4.124, 10.332], [1.543, 1.187, 10.34], [4.621, 1.187, 10.34], [3.083, 8.392, 10.917], [0.004, 8.392, 10.917], [0.004, 2.623, 11.022], [3.083, 2.623, 11.022], [0.004, 5.519, 11.086], [3.082, 5.519, 11.086], [1.543, 8.395, 11.868], [4.621, 8.395, 11.868], [4.622, 2.624, 11.929], [1.543, 2.624, 11.929], [1.543, 5.527, 11.938], [4.622, 5.527, 11.938], [3.083, 6.975, 12.776], [0.004, 6.975, 12.776], [0.004, 1.155, 12.785], [3.082, 1.155, 12.785], [0.004, 4.065, 12.805], [3.082, 4.065, 12.805], [4.622, 5.521, 13.662], [4.622, 2.609, 13.654], [4.622, 8.417, 13.626], [1.543, 5.521, 13.662], [1.543, 2.609, 13.654], [1.543, 8.417, 13.626], [3.083, 5.522, 14.504], [3.083, 2.607, 14.502], [3.083, 8.418, 14.49], [0.004, 5.522, 14.504], [0.004, 2.607, 14.502], [0.005, 8.418, 14.49], [1.544, 4.065, 15.366], [1.544, 1.159, 15.366], [1.544, 6.972, 15.364], [4.623, 4.065, 15.366], [4.622, 1.159, 15.366], [4.623, 6.972, 15.364], [3.083, 5.518, 16.225], [3.083, 2.611, 16.225], [3.083, 8.419, 16.22], [0.005, 5.518, 16.225], [0.005, 2.611, 16.225], [0.005, 8.419, 16.22], [1.545, 5.518, 17.073], [1.545, 2.611, 17.074], [1.545, 8.42, 17.078], [4.624, 5.518, 17.073], [4.623, 2.611, 17.074], [4.623, 8.42, 17.078], [0.006, 4.065, 17.932], [0.006, 1.159, 17.932], [0.006, 6.972, 17.934], [3.084, 4.065, 17.932], [3.084, 1.159, 17.932], [3.084, 6.972, 17.934], [1.545, 5.522, 18.794], [1.545, 2.608, 18.797], [1.545, 8.418, 18.808], [4.624, 5.522, 18.794], [4.623, 2.608, 18.797], [4.624, 8.418, 18.808], [0.006, 5.522, 19.637], [0.006, 2.61, 19.645], [0.007, 8.418, 19.671], [3.085, 5.522, 19.637], [3.085, 2.61, 19.645], [3.085, 8.418, 19.671]]}, "structure_relaxed_in_r2scan": {"lattice_angstrom": [[6.157, 0.0, 0.0], [0.0, 8.707, 0.0], [0.004, 2.125, 33.379]], "species": ["V", "V", "V", "V", "V", "V", "B", "B", "B", "B", "B", "B", "B", "B", "B", "B", "B", "B", "V", "V", "V", "V", "V", "V", "C", "C", "Si", "Si", "Si", "Si", "C", "C", "Si", "Si", "C", "C", "Si", "Si", "C", "C", "Si", "C", "Si", "C", "Si", "C", "Si", "C", "Si", "C", "Si", "C", "Si", "C", "Si", "C", "Si", "C", "Si", "C", "Si", "C", "Si", "C", "Si", "C", "Si", "C", "Si", "C", "Si", "C", "Si", "C", "Si", "C", "Si", "C", "Si", "C", "Si", "C", "Si", "C", "Si", "C", "Si", "C", "Si", "C", "Si", "C", "Si", "C", "Si", "C", "Si", "C", "Si", "C", "Si", "C", "Si", "C", "C", "C", "Si", "Si", "C", "C", "Si", "Si", "C", "C", "Si", "Si", "Si", "Si", "C", "C", "V", "V", "V", "V", "V", "V", "B", "B", "B", "B", "B", "B", "B", "B", "B", "B", "B", "B", "V", "V", "V", "V", "V", "V", "B", "B", "B", "B", "B", "B", "B", "B", "B", "B", "B", "B", "V", "V", "V", "V", "V", "V", "B", "B", "B", "B", "B", "B", "B", "B", "B", "B", "B", "B", "V", "V", "V", "V", "V", "V", "B", "B", "B", "B", "B", "B", "B", "B", "B", "B", "B", "B"], "cartesian_positions_angstrom": [[1.54, 1.962, -12.82], [4.618, 1.962, -12.82], [1.54, 7.762, -12.814], [4.618, 7.762, -12.814], [4.618, 4.873, -12.801], [1.54, 4.873, -12.801], [3.079, 3.423, -11.941], [0.0, 3.423, -11.941], [0.0, 0.517, -11.95], [3.079, 0.517, -11.95], [3.079, 6.298, -11.899], [0.0, 6.298, -11.899], [1.54, 3.42, -11.087], [4.618, 3.42, -11.087], [1.54, 0.52, -11.069], [4.618, 0.52, -11.069], [4.618, 6.298, -11.004], [1.54, 6.298, -11.004], [0.0, 7.789, -10.3], [3.079, 7.789, -10.3], [3.079, 2.019, -10.346], [0.0, 2.019, -10.346], [3.079, 4.779, -10.278], [0.0, 4.779, -10.277], [3.079, 3.324, -8.554], [0.0, 3.324, -8.555], [4.618, 6.421, -8.499], [1.54, 6.421, -8.499], [1.54, 2.259, -8.389], [4.618, 2.259, -8.389], [0.0, 7.546, -8.386], [3.079, 7.546, -8.386], [3.078, 4.334, -6.961], [0.0, 4.333, -6.961], [1.539, 5.4, -6.904], [4.618, 5.399, -6.904], [0.0, -0.003, -6.94], [3.079, -0.003, -6.94], [1.539, 1.084, -6.931], [4.618, 1.084, -6.931], [4.618, 6.528, -5.391], [3.078, 3.256, -5.398], [4.618, 2.173, -5.381], [3.079, 7.623, -5.389], [1.54, 6.529, -5.39], [6.157, 3.256, -5.398], [1.539, 2.173, -5.381], [6.157, 7.623, -5.389], [0.0, 0.0, -3.848], [4.618, 5.442, -3.848], [0.0, 4.354, -3.848], [4.618, 1.088, -3.848], [3.079, 0.0, -3.848], [1.539, 5.442, -3.848], [3.079, 4.354, -3.848], [1.539, 1.088, -3.848], [1.539, 2.177, -2.309], [0.0, 7.619, -2.309], [1.539, 6.531, -2.309], [0.0, 3.265, -2.309], [4.618, 2.177, -2.309], [3.079, 7.619, -2.309], [4.618, 6.531, -2.309], [3.079, 3.265, -2.309], [3.079, 4.354, -0.77], [1.539, 1.088, -0.77], [3.079, 0.0, -0.77], [1.539, 5.442, -0.77], [6.157, 4.354, -0.77], [4.618, 1.088, -0.77], [6.157, 0.0, -0.77], [4.618, 5.442, -0.77], [4.618, 6.531, 0.77], [3.079, 3.265, 0.77], [4.618, 2.177, 0.77], [3.079, 7.619, 0.77], [1.539, 6.531, 0.77], [0.0, 3.265, 0.77], [1.539, 2.177, 0.77], [0.0, 7.619, 0.77], [0.0, 0.0, 2.309], [4.618, 5.442, 2.309], [0.0, 4.354, 2.309], [4.618, 1.088, 2.309], [3.079, 0.0, 2.309], [1.539, 5.442, 2.309], [3.079, 4.354, 2.309], [1.539, 1.088, 2.309], [1.539, 2.177, 3.848], [0.0, 7.619, 3.848], [1.539, 6.531, 3.848], [0.0, 3.265, 3.848], [4.618, 2.177, 3.848], [3.079, 7.619, 3.848], [4.618, 6.531, 3.848], [3.079, 3.265, 3.848], [3.079, 4.35, 5.379], [1.54, 1.089, 5.386], [3.079, -0.004, 5.391], [1.54, 5.434, 5.396], [0.001, 4.351, 5.378], [4.618, 1.089, 5.385], [0.001, -0.004, 5.39], [4.618, 5.434, 5.397], [0.001, 3.259, 6.923], [3.081, 3.258, 6.923], [1.541, 2.174, 6.931], [4.62, 2.173, 6.931], [0.002, 7.574, 6.908], [3.08, 7.573, 6.909], [4.62, 6.506, 6.962], [1.541, 6.506, 6.962], [1.541, 1.022, 8.378], [4.62, 1.022, 8.378], [3.081, 4.426, 8.383], [0.003, 4.427, 8.383], [3.081, -0.105, 8.496], [0.002, -0.104, 8.496], [1.542, 5.49, 8.55], [4.62, 5.49, 8.549], [1.543, 6.919, 10.27], [4.622, 6.919, 10.27], [1.543, 4.16, 10.334], [4.621, 4.16, 10.334], [1.543, 1.216, 10.292], [4.621, 1.216, 10.292], [3.082, 8.435, 10.989], [0.004, 8.435, 10.989], [0.004, 2.658, 11.057], [3.082, 2.658, 11.057], [0.004, 5.559, 11.076], [3.082, 5.559, 11.076], [1.543, 8.434, 11.889], [4.622, 8.434, 11.889], [4.622, 2.654, 11.937], [1.543, 2.654, 11.937], [1.543, 5.559, 11.93], [4.622, 5.559, 11.93], [3.083, 7.008, 12.79], [0.004, 7.008, 12.79], [0.004, 1.188, 12.801], [3.083, 1.188, 12.801], [0.004, 4.097, 12.808], [3.083, 4.097, 12.808], [4.622, 5.55, 13.669], [4.622, 2.644, 13.67], [4.622, 8.443, 13.646], [1.544, 5.55, 13.669], [1.544, 2.644, 13.67], [1.544, 8.443, 13.646], [3.083, 5.548, 14.525], [3.083, 2.636, 14.528], [3.083, 8.445, 14.52], [0.004, 5.548, 14.525], [0.004, 2.636, 14.528], [0.004, 8.445, 14.52], [1.544, 4.091, 15.398], [1.544, 1.186, 15.388], [1.544, 6.995, 15.395], [4.622, 4.091, 15.398], [4.622, 1.186, 15.388], [4.622, 6.995, 15.395], [3.083, 5.544, 16.251], [3.083, 2.632, 16.254], [3.083, 8.446, 16.251], [0.004, 5.544, 16.251], [0.004, 2.632, 16.254], [0.004, 8.446, 16.251], [1.544, 5.543, 17.114], [1.544, 2.631, 17.111], [1.544, 8.444, 17.115], [4.622, 5.543, 17.114], [4.622, 2.631, 17.111], [4.622, 8.444, 17.115], [0.004, 4.089, 17.967], [0.004, 1.182, 17.978], [0.004, 6.992, 17.971], [3.083, 4.089, 17.967], [3.083, 1.182, 17.978], [3.083, 6.992, 17.971], [1.544, 5.544, 18.841], [1.544, 2.631, 18.837], [1.544, 8.44, 18.846], [4.622, 5.544, 18.841], [4.622, 2.631, 18.837], [4.622, 8.44, 18.846], [0.005, 5.544, 19.698], [0.005, 2.637, 19.696], [0.005, 8.435, 19.721], [3.083, 5.544, 19.698], [3.083, 2.637, 19.696], [3.083, 8.435, 19.721]]}}], "notes_on_the_results": {"notes": ["the chemical potentials given are in the middle of the range that the two crystals allow; the search could add or remove atoms at those, as if from a reservoir, and the interface energy includes what that gained; had the two crystals been their only source, with pure elements left over, the same cells would give about 3.7 J/m², or less if those elements reacted in turn"]}, "run_times": ["structure search with the learned potential PET-MAD, 3 runs (192 to 203 atoms): 1,321 to 1,551 s each on 16 vCPUs (AMD EPYC).", "r²SCAN relaxation in our DFT code, 2 runs (192 atoms): 98 to 247 s each on 16 vCPUs (AMD EPYC, Intel Xeon).", "r²SCAN single point in our DFT code (192 atoms): 361 s on 16 vCPUs (AMD EPYC).", "r²SCAN single point in our DFT code (192 atoms): 135 s on 16 vCPUs (AMD EPYC)."]}